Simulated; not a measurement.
{"formula": "BaPd(SO4)2", "space_group": "C2/m", "property": "point defect", "of": {"defect": "interstitial Ba"}, "method": {"name": "r²SCAN supercell at one k-point, searched from several starting structures in PBEsol, corrected for its size, and set against HSE06's band edges", "program": "VASP 6.6.1, with our DFT code for the band edges and the permittivity, and pydefect 0.10.1 for the correction"}, "notes": ["Charges from +2 to −2 were calculated, in a supercell of 48 atoms whose images lie 9.6 Å apart. There, at one mean-value k-point, away from Γ, VASP relaxed 13 defect structures with PBEsol, and then, with r²SCAN, the best at each charge that the defect held. A relaxation stops, often at its first step in the second functional, once it is predicted to gain under 4 meV more in the first or 8 meV in the second, and that gain is counted. One that runs out of steps may have up to 50 meV left. The size correction (after Kumagai and Oba) uses a static permittivity of 4.9 to 8.3 by axis.", "Each charge's spin was chosen at a k-point that splits degenerate levels, and in PBEsol unless another came close there, so a higher one may be the true one. Only its likeliest places were calculated, so a lower one may have been missed. Only the nearest neighbours are listed, so longer bonds may be left out.", "The remaining notes are on the crystal's structure and ground state.", "In our tests on compounds of Rh, Ir, Pd, Pt or Au with oxygen or a halogen, the gap in r²SCAN was typically 30 to 50% narrower than HSE06's, which may itself be too wide."], "caution": "Some of these results are doubtful; see the notes after them.", "structure": {"cell": {"a": 10.408, "b": 5.069, "c": 8.14, "beta": 118.7}, "sites": [["Ba", "2a", 0, 0, 0], ["Pd", "2c", 0, 0, 0.5], ["S", "4i", 0.406, 0, 0.232], ["O", "4i", 0.285, 0, 0.2724], ["O", "4i", 0.3637, 0, 0.0317], ["O", "8j", 0.0027, 0.2606, 0.314]], "relaxed_in": "r²SCAN", "starting_structure": "a calculated one from the Alexandria database"}, "values": {"stable_charges": null, "transition_levels": null, "formation_energy_with_fermi_level_at_valence_band_top_eV": null, "formation_energy_with_fermi_level_in_mid_gap_eV": null}, "ground_state": {"method": "r²SCAN", "program": "our DFT code", "energy_above_hull_meV_per_atom": 25, "magnetic_order": "none"}, "notes_on_the_results": {"notes": ["The band edges are HSE06's, by our DFT code, 3.3 eV apart. Aligned by the mean electrostatic potential, HSE06's valence-band top lies 1.08 eV below r²SCAN's, and its conduction-band bottom 0.68 eV above r²SCAN's, whose gap is 1.57 eV with the supercell's settings. Unless it is said below, a deep level stays put while those edges move, so its depth changes by that edge's shift.", "The defect's levels aren't settled, since at a charge of −1 the whole cell rearranged. Started from the same rearrangement, the perfect supercell gains nothing that matters in PBEsol, so the rearrangement is the defect's own, and reaches too far for this cell.", "The study goes on without counting those runs of the defect, so none of the numbers below is settled. That leaves no calculated state at a charge of −1, though one there may be stable. It may lie far lower, so any formation energy below may be far too high, and any charge beyond those that were calculated is a guess. As the Fermi level rises through the gap, the defect's charge goes from +2 to +1, then 0. (+2/+1) lies 1.29 eV above the valence-band top and 2.04 eV below the conduction-band bottom. (+1/0) lies 2.83 eV above the valence-band top and 0.49 eV below the conduction-band bottom.", "At a charge of +2, it has 8 O at 2.66 to 3.19 Å and 1 Pd at 2.90 Å. At a charge of +1, with one unpaired electron and 84% of the atoms' spin on one Pd, it has 8 O at 2.70 to 3.26 Å and 1 Pd at 2.97 Å, and one Pd atom has moved 0.8 Å away from it. At a charge of 0, it has 8 O at 2.71 to 3.18 Å and 1 Pd at 3.00 Å, and one Pd atom has moved 0.9 Å away from it.", "Formation energy, not settled: 2.77 eV with the Fermi level in mid-gap (−0.19 eV at the valence-band top and 3.94 eV at the conduction-band bottom), under the conditions of growth that favour the defect most, with a chemical potential, counted from the element at 0 K, of −8.29 eV for Ba, in equilibrium with elemental Pd, solid BaSO₄ from the Materials Project and solid PdSO₄ from OQMD. Under the conditions that favour it least, it costs 0.56 eV more. Where the energy is below zero, the defect would form until it had moved the Fermi level. These energies put the crystal 25 meV per atom above its competing phases of other formulas, which is within the functional's error, so it is taken as level with them, which narrows the chemical potentials' range or fixes them.", "At a charge of +2 the defect can capture an electron from the conduction-band bottom, which frees 2.04 eV. Its luminescence isn't settled, since its levels aren't, so these numbers are only for information. The atoms then move, by 5.9 amu^½ Å in mass-weighted distance, and give 0.98 eV to phonons, so the emission peaks at 1.06 eV. Of that relaxation, 0.29 eV is the correction for the cell's size, mostly for the ions' polarisation beyond it. The motion and its forces are only those within the cell. By the forces that set off that motion, the phonons' mean energy is 47 meV, and so the Huang–Rhys factor is 21. That makes the band 0.50 eV wide at half its height in the cold, and 0.59 eV at 300 K. The two states' parabolas cross 0.29 eV up, which is the classical barrier to capture without light. Any error in HSE06's gap passes into these energies.", "At a charge of −1 at least one starting structure didn't settle, or rearranged the whole cell, and is left out. The spin isn't settled, since with two unpaired electrons the charge of 0 lies only about 0.02 eV higher than with none.", "These further numbers aren't settled. A state at a charge of −1 isn't counted, since the whole cell rearranged. If it is counted, then by r²SCAN's own states, at +2, +1, 0, −1 and −2, (+1/−1) lies 0.97 eV below the conduction-band bottom."], "on_the_method": {"known_error": "This sort of defect wasn't checked systematically, but donors' levels deeper than 0.1 eV were 0.4 eV from measured ones on average, and anion vacancies' 0.6 eV; formation energies were 0.5 eV off for Schottky and Frenkel pairs, nearly all in halides, and a like calculation of neutral oxygen vacancies was 0.8 eV off."}}, "run_times": {"this_property": ["Our DFT code, r²SCAN single point (12 atoms, 60 k-points): 12 s on 4 vCPUs (Intel Xeon).", "Our DFT code, HSE06 single point with band energies (12 atoms, 60 k-points, bands at 2 k-points): 52 s on 16 vCPUs (Intel Xeon).", "Our DFT code, r²SCAN single point with band energies (12 atoms, 100 k-points, bands at 4 k-points): 12 s on 4 vCPUs (Intel Xeon).", "Our DFT code, r²SCAN DFPT Γ-point phonons, permittivity and Born charges with their ground state (12 atoms, 100 k-points, further k-points of its own for the field's response): 56 s on 16 vCPUs (Intel Xeon).", "pydefect, finite-size charge corrections, 16 runs: 2 to 3 s each on 4 vCPUs (AMD EPYC), summing to 37 s.", "Its runs, timed or not, include those on the perfect crystal, and any on an element, but not those behind its hull of competing phases."]}}